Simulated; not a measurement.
{"formula": "RbZnPuSe3", "space_group": "Cmcm", "property": "refractive index and optical absorption", "method": {"name": "r²SCAN+rVV10 by independent particles, moved to HSE06's gap, without excitons, local fields, phonons or spin–orbit coupling", "program": "dft", "known_error": "We have no test on magnets, and in our tests on 54 other crystals with direct gaps over 1.2 eV, it missed the refractive index measured below the gap by 3% on average."}, "notes": ["Spin–orbit coupling, which is left out, splits a partly filled f shell, and may change the gap and this spectrum markedly.", "The onsets share the error of HSE06's gap. We have no test on such magnets, and in our tests on four magnetic dioxides of actinides HSE06 missed the measured gap by 0.3 eV on average.", "Coordinates of k are in the reciprocal axes of the conventional cell.", "The remaining notes are on the crystal's structure and ground state.", "A partly filled 5f shell has several states in r²SCAN, and a calculation can end in one that is up to 0.1 eV per atom above the lowest, with another gap and another ranking of the magnetic orders.", "r²SCAN puts the filled 5f levels of plutonium too high and the empty ones too low, so the real gap may be much wider than r²SCAN's.", "r²SCAN+rVV10 can choose the wrong magnetic order, or give one to a crystal that really has none."], "caution": "Some of these results are doubtful; see the notes after them.", "values": {"refractive_index_at_long_wavelengths": 2.25, "electronic_permittivity": 5.04, "refractive_index_at_589_nm": 2.38, "refractive_index_at_589_nm_by_polarisation": {"along a": 2.51, "along b": 2.21, "along c": 2.42}, "birefringence_at_long_wavelengths": 0.187, "birefringence_at_589_nm": 0.296, "abbe_number": null, "onset_of_direct_absorption_at_1_per_μm_eV": 2.64, "onset_above_band_gap_eV": 0.58, "onset_of_direct_absorption_at_10_per_μm_eV": 2.76, "direct_absorption_at_589_nm_per_μm": 0, "efficiency_of_an_ideal_solar_cell_0.5_μm_thick_by_direct_absorption_percent": 9.7}, "structure": {"cell": {"a": 4.194, "b": 14.888, "c": 11.182}, "sites": [["Rb", "4c", 0, 0.2571, 0.25], ["Zn", "4c", 0, 0.5402, 0.25], ["Pu", "4a", 0, 0, 0], ["Se", "4c", 0, 0.9402, 0.25], ["Se", "8f", 0, 0.3733, 0.5665]], "relaxed_in": "r²SCAN+rVV10", "starting_structure": "a calculated one from the Alexandria database"}, "ground_state": {"method": "r²SCAN+rVV10", "program": "dft", "energy_above_hull_meV_per_atom": 0, "magnetic_order": "ferromagnetic", "kind_of_order_is_decided_in_this_method": false}, "notes_on_the_results": {"notes": ["Every transition is moved up by 1.54 eV, which makes the least direct gap 2.25 eV, as in HSE06. The band gap in HSE06 is 2.06 eV, and without phonons nothing is absorbed between the two.", "The transition across r²SCAN+rVV10's least direct gap, at the zone-boundary point k = (0.5, 0.5, 0), is forbidden or nearly so: its Kane energy 2|p|²/m is under 0.01 eV. The first transition at that point whose mean Kane energy is 1 eV or more lies 2.43 eV higher.", "Direct absorption that is under 1 per μm, but can still matter in a thick piece, begins at the least direct gap of 2.25 eV.", "Some polarisation reaches 1 per μm at 2.58 eV, and at 2.74 eV all of them do, a spread of 0.16 eV. By axis, it is first reached at 2.69 eV along a, 2.74 eV along b and 2.58 eV along c.", "Up to 9 eV, the mean ε₂, smoothed by 0.1 eV, has peaks of 2.2 at 2.9 eV and 7.4 at 6.4 eV.", "The mean index rises by 0.1876 from 656 to 486 nm, for an Abbe number of 7.4, which doesn't count, since the crystal absorbs at or near those wavelengths.", "Sunlight (AM1.5G) offers 13.2 mA/cm² above the band gap of 2.06 eV, of which a film 500 nm thick on a mirror, with no reflection at its front, absorbs 6.1 by direct transitions. With only the radiative loss of a perfect absorber with that gap, a film's efficiency would be 9.7%. That is as uncertain as the absorption near the edge.", "The shift exceeds the gap that it corrects, so the strength of the absorption near the edge is uncertain. Where that absorption is strong, the index is uncertain too, even at long wavelengths. In a magnet one shift for all transitions is crude, and those within an ion's own shell, which colour many such crystals, are missing. With Pu, spin–orbit coupling could lower the edge by anything from almost nothing to about 1.2 eV, and no value from this spectrum is corrected for that. If p, d or f levels of Pu form a band edge, spin–orbit coupling mixes them, which can brighten a weak or forbidden transition, though not one that parity forbids, and can shrink the spread between polarisations. r²SCAN+rVV10 misplaces the f levels of Pu, so the transitions from or to them are unreliable.", "The remaining notes are on the crystal's structure and ground state.", "The ground state's moments on plutonium are the spins alone, without the orbital moments that spin–orbit coupling brings. The real moments on plutonium, and their order, may be quite different, or they may vanish.", "The magnetic order is undecided, since the lowest states are too close to rank with confidence."]}, "run_times": {"this_property": ["HSE06 single point with band energies, 2 runs (12 atoms, 24 k-points, bands at 4 k-points, spin-polarised): 8.3 min each on 16 vCPUs (Intel Xeon).", "PBEsol+U single point, 2 runs (12 atoms, 10 k-points, spin-polarised): 24 to 26 s each on 4 vCPUs (Intel Xeon).", "PBEsol+U search for the lowest filling of the orbitals (12 atoms, 10 k-points, spin-polarised, light settings): 2.3 min on 4 vCPUs (Intel Xeon).", "r²SCAN+rVV10 single point with independent-particle optics, 2 runs (12 atoms, 120 k-points, spin-polarised): 57 s (1 k-point for the optics, 44 empty bands) and 11 min (86 empty bands, k·p interpolation between the k-points) on 16 vCPUs.", "Together these used 7.7 vCPU-hours."]}}